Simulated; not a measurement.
{"formula": "CsKTl2F4", "space_group": "P2/m", "property": "relaxed structure and formation energy", "method": {"name": "r²SCAN", "program": "our DFT code", "known_error": "On oxides and halides in our tests, it missed measured formation enthalpies by 0.07 eV per atom and volumes by 1% on average. Its competing phases and elements may have used any of our builds. Put on one zero, their energies agreed within 0.13 meV per atom in nine of ten, but about one magnetic run in fifty ended in another state."}, "notes": ["A learned potential took the relaxation's first steps, and DFT finished it. No distortion of lower symmetry was looked for, except any that an order of spins or orbitals brings, so the crystal may be unstable against one.", "The values with spin–orbit coupling rest on a further run, with no atom moved. All the others leave it out. In our tests on six compounds, our DFT code and VASP differed by 0.01 eV per atom on average in the coupling's effect on the formation energy.", "The hull is built from a list of measured and predicted phases of these elements, in the same method. Most of those were relaxed by a learned potential and then loosely by DFT, which in a few left the potential's cell as it was.", "Without spin–orbit coupling, which lowers free atoms of Tl, Pb, Bi and Po, the cohesive energy is too high.", "A label such as Tl1 counts that element's sites, in the structure's order.", "The formation energy is relative to bcc Cs, bcc K, hcp Tl and F₂ molecules.", "Our list of phases has no other structure of this formula, so none was compared.", "Without spin–orbit coupling, the gap in r²SCAN of a halide of Tl or Pb is typically about 10% too narrow.", "With spin–orbit coupling a gap in r²SCAN is usually too narrow, so it needn't be nearer the real one than the gap without."], "values": {"formation_energy_eV_per_atom": -2.335, "energy_above_hull_meV_per_atom": 55, "cohesive_energy_eV_per_atom": 3.49, "band_gap_eV": 3.35, "gap_is_direct": true, "least_direct_gap_eV": 3.35, "density_g_per_cm3": 6.1, "volume_Å3_per_atom": 22.35, "magnetic_order": "none", "formation_energy_with_spin_orbit_eV_per_atom": -2.288, "band_gap_with_spin_orbit_eV": 3.13, "least_direct_gap_with_spin_orbit_eV": 3.13, "dimensions_of_bonding": 3, "is_polar": false, "nearest_neighbours_Å": {"K–F": 2.75, "Tl–F": 2.75, "Cs–F": 2.88}, "neighbours": {"Cs": "6 F (2 at 2.88 and 4 at 2.89 Å) [CsF₆ octahedron, angles 87 to 93°]", "K": "6 F (2 at 2.75 and 4 at 2.77 Å) [KF₆ octahedron, angles 87 to 93°]", "Tl1": "6 F (4 at 2.87 and 2 at 2.89 Å) [TlF₆ octahedron]", "Tl2": "6 F at 2.75 Å [TlF₆ octahedron]", "F1": "3 Tl (1 at 2.75 and 2 at 2.87 Å), 2 K at 2.77 Å and 1 Cs at 2.88 Å", "F2": "3 Tl (2 at 2.75 and 1 at 2.89 Å), 1 K at 2.75 Å and 2 Cs at 2.89 Å"}, "shortest_distances_of_other_pairs_Å": {"Cs–Cs": 3.97, "K–K": 3.97, "Tl–Tl": 3.97, "Cs–K": 3.97, "Cs–Tl": 3.99, "K–Tl": 3.99}, "lowest_mixture_of_other_formulas": [{"formula": "TlF", "space_group": "Pbcm", "share_of_atoms": 0.417, "formation_energy_eV_per_atom": -1.882, "structure_is_from": "the Materials Project"}, {"formula": "Cs3TlF4", "space_group": "R3m", "share_of_atoms": 0.333, "formation_energy_eV_per_atom": -2.619, "structure_is_by_analogy": true}, {"formula": "KF", "space_group": "Fm-3m", "share_of_atoms": 0.25, "formation_energy_eV_per_atom": -2.929, "structure_is_from": "the Materials Project"}], "energy_above_that_mixture_meV_per_atom": 55}, "structure": {"cell": {"a": 6.884, "b": 3.971, "c": 6.93, "beta": 109.28}, "sites": [["Cs", "1a", 0, 0, 0], ["K", "1e", 0.5, 0.5, 0], ["Tl", "1f", 0, 0.5, 0.5], ["Tl", "1g", 0.5, 0, 0.5], ["F", "2m", 0.2648, 0, 0.7533], ["F", "2n", 0.2689, 0.5, 0.2565]], "relaxed_in": "r²SCAN", "before_relaxation": {"source": "a calculated one from the Alexandria database", "space_group": "P2/m", "cell": {"a": 7.02, "b": 4.047, "c": 7.042, "beta": 109.33}, "sites": [["Cs", "1a", 0, 0, 0], ["K", "1e", 0.5, 0.5, 0], ["Tl", "1f", 0, 0.5, 0.5], ["Tl", "1g", 0.5, 0, 0.5], ["F", "2m", 0.2631, 0, 0.7533], ["F", "2n", 0.2675, 0.5, 0.2556]]}}, "notes_on_the_results": {"notes": ["Through its 6 F, each Tl shares edges with 6 Tl. That count leaves out Cs and K.", "No moments survive from a start with parallel spins.", "The band gap is direct, at the zone-boundary point k = (0.5, 0.5, 0). The valence bands are as high at the zone-boundary point k = (0, 0.5, 0.5), to within 0.01 eV. Here k is in the reciprocal axes of the conventional cell."]}, "run_times": {"relaxation_and_ground_state": ["The learned potential PET-MAD, first guess at the structure, which DFT may not use (8 atoms): 10 s on 4 vCPUs (AMD EPYC).", "Our DFT code, r²SCAN single point, 3 runs (8 atoms): from 6 s (54 k-points, spin-polarised) to 14 s (240 k-points) on 4 vCPUs, summing to 28 s.", "Our DFT code, r²SCAN relaxation (8 atoms, 54 k-points, 4 steps): 11 s on 4 vCPUs (Intel Xeon).", "Our DFT code, r²SCAN single point with band energies, 3 runs (8 atoms, 54 k-points): from 7 s (bands at 33 k-points) to 23 s (bands at 117 k-points) on 4 vCPUs, summing to 38 s.", "Our DFT code, r²SCAN+SOC single point with band energies (8 atoms, 32 k-points, bands at 11 k-points): 10 s on 4 vCPUs (AMD EPYC).", "Our DFT code, r²SCAN+SOC single point with band energies (8 atoms, 32 k-points, with a search for the band edges over many further k-points): 8 s on 16 vCPUs (Intel Xeon).", "Together these used 8.6 vCPU-minutes."]}}